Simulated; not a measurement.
{"formula": "Sm3TaO7", "space_group": "C222_1", "property": "elastic stiffness", "method": {"name": "r²SCAN, from the stresses under strains of about 1% with the atoms relaxed, at 0 K", "program": "our DFT code", "known_error": "In our tests of r²SCAN on semiconductors and insulators without moments, the bulk modulus was typically 6% from the measured one (167 crystals), and the shear modulus 4%, mostly too high (57)."}, "notes": ["The constants are the independent ones, in Voigt's notation, with x along a and y in the plane of a and b.", "The first three moduli are a polycrystal's, as Hill's means of Reuss's and Voigt's bounds, and they give the sound speeds and the Debye temperature. The hydrostatic bulk modulus is a single crystal's, in the limit of zero pressure. The minimum conductivity is Cahill's estimate of what vibrations alone would carry in the same solid fully disordered, at high temperature, and isn't the crystal's.", "An elastically stable crystal can still have unstable vibrations.", "With 4f held in the core, any softening from those electrons' order or their response to a strain is left out. In our tests on 19 such crystals of trivalent lanthanides, eight of them elements, the bulk modulus was typically 4% from the measured one.", "The values leave out spin–orbit coupling.", "The remaining notes are on the crystal's structure and ground state.", "Sm is calculated as trivalent, with its 4f electrons held in the core, so their moment and levels are left out. Its PAW file is pslibrary's, regenerated with an added f projector that was set by agreement with VASP.", "Sm's empty 4f level may really lie below the conduction band, and narrow the gap.", "The gap in r²SCAN is usually too narrow, unless a real 4f level lies inside it.", "With spin–orbit coupling a gap in r²SCAN is usually too narrow, so it needn't be nearer the real one than the gap without.", "The ground state's values with spin–orbit coupling are our DFT code's without it, plus the changes that VASP finds in r²SCAN, since our DFT code can't add it with our PAW files that hold 4f electrons in the core."], "caution": "The crystal's structure or ground state is in some doubt; see the notes after the results.", "structure": {"cell": {"a": 7.666, "b": 10.71, "c": 7.57}, "sites": [["Sm", "4a", 0.0338, 0, 0], ["Sm", "8c", 0.2325, 0.2687, 0.7588], ["Ta", "4a", 0.5016, 0, 0], ["O", "4b", 0, 0.1294, 0.25], ["O", "4b", 0, 0.5619, 0.25], ["O", "4b", 0, 0.8624, 0.25], ["O", "8c", 0.1758, 0.3733, 0.0412], ["O", "8c", 0.2013, 0.3787, 0.477]], "relaxed_in": "r²SCAN", "starting_structure": "a measured one from the Crystallography Open Database"}, "values": {"bulk_modulus_GPa": 145, "shear_modulus_GPa": 82.1, "young_modulus_GPa": 207, "poisson_ratio": 0.26, "elastically_stable": true, "elastic_constants_GPa": {"C11": 172, "C12": 82.7, "C13": 104, "C22": 277, "C23": 117, "C33": 311, "C44": 106, "C55": 87.1, "C66": 76.0}, "density_g_per_cm3": 7.95, "hydrostatic_bulk_modulus_GPa": 139, "bulk_modulus_bounds_GPa": [139, 152], "shear_modulus_bounds_GPa": [79.9, 84.3], "universal_anisotropy_index": 0.37, "bulk_over_shear_modulus": 1.77, "young_moduli_along_x_y_z_GPa": [129, 220, 229], "linear_compressibilities_along_x_y_z_per_TPa": [4.25, 1.88, 1.09], "longitudinal_sound_speed_km_per_s": 5.66, "transverse_sound_speed_km_per_s": 3.21, "mean_sound_speed_km_per_s": 3.57, "debye_temperature_K": 440, "minimum_lattice_thermal_conductivity_W_per_m_K": 1.2}, "ground_state": {"method": "r²SCAN", "program": "our DFT code", "energy_above_hull_meV_per_atom": 0, "magnetic_order_without_4f_moments": "none"}, "notes_on_the_results": {"notes": ["The remaining notes are on the crystal's structure and ground state.", "The ground state's band edges weren't searched for again with spin–orbit coupling, so its gap with that may be too wide."]}, "run_times": {"this_property": ["Our DFT code, r²SCAN relaxation in a fixed cell for the elastic constants, 2 runs (22 atoms, 60 k-points, 5 steps): 20 to 53 s each on 16 vCPUs.", "Our DFT code, r²SCAN relaxation in a fixed cell for the elastic constants, 5 runs (22 atoms, 60 k-points): from 49 s (5 steps) to 2.2 min (4 steps) on 4 vCPUs, summing to 8.2 min.", "Together these used 52 vCPU-minutes."]}}